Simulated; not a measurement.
{"formula": "ScMg3Co8", "space_group": "P3m1", "property": "Bader charges", "method": {"name": "r²SCAN, with Bader's analysis of the density", "program": "our DFT code", "known_error": "In our tests on over 100 crystals, our DFT code's and VASP's mean charges of an element differed by 0.01 e in the median, and by about 0.3 e at most, in perchlorates, where our DFT code's match a calculation with all the electrons."}, "notes": ["Sites are numbered by element in the order of the structure's list, and are given only where an element's atoms differ by 0.05 e or more.", "A Bader charge is not an oxidation state: in a salt it's usually smaller, and in an alloy it also counts how the atoms share the space.", "Our own script averages the atoms' charges, and gives any maximum of the density on a bond between two like atoms of a non-metal or metalloid to those atoms.", "Electrons between the atoms, as in an electride, count as an atom's unless the density has a maximum there.", "The remaining notes are on the crystal's structure and ground state.", "r²SCAN puts the magnetic metals Cr, Fe and Co too low in energy beside many of their compounds, so one that has been made can seem unstable, most of all where that element is among its competing phases.", "r²SCAN can give a metal moments that are too large, or that the real one lacks, and can choose the wrong order."], "structure": {"cell": {"a": 4.836, "c": 7.901}, "sites": [["Sc", "1a", 0, 0, 0], ["Mg", "1a", 0, 0, 0.3782], ["Mg", "1b", "1/3", "2/3", 0.4962], ["Mg", "1b", "1/3", "2/3", 0.8678], ["Co", "1c", "2/3", "1/3", 0.4324], ["Co", "1c", "2/3", "1/3", 0.9359], ["Co", "3d", 0.4968, 0.5032, 0.1859], ["Co", "3d", 0.8355, 0.1645, 0.6847]], "relaxed_in": "r²SCAN", "starting_structure": "a calculated one from the Alexandria database"}, "values": {"mean_charges_e": {"Sc": 1.49, "Mg": 1.57, "Co": -0.78}, "charges_of_unlike_sites_e": {"Co1": -0.76, "Co2": -0.7, "Co3": -0.78, "Co4": -0.8}, "mean_basin_volumes_Å3": {"Sc": 10.7, "Mg": 5.6, "Co": 16.6}}, "ground_state": {"method": "r²SCAN", "program": "our DFT code", "energy_above_hull_meV_per_atom": 11, "magnetic_order": "ferromagnetic"}, "run_times": {"this_property": ["Our DFT code, r²SCAN single point with Bader charges (12 atoms, 700 k-points, spin-polarised): 73 s on 16 vCPUs (AMD EPYC)."]}}